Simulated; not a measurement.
{"formula": "Sr2Pt4Al3Ge", "space_group": "P-4m2", "property": "optical response and colour of a metal", "method": {"name": "r²SCAN", "program": "dft", "known_error": "In our tests on 21 metals, its reflectance near 633 nm missed the measured one by 4 percentage points in the median, but by 19 to 28 in copper, TiN and AuAl₂, and in an earlier test by 38 in VN."}, "notes": ["The spectrum is that of independent particles, without local fields or spin–orbit coupling. The free electrons' damping isn't calculated, but taken as 0.1 eV. The transitions between bands are smeared by 0.1 eV, and their lifetimes, which would smooth peaks and dips, are left out.", "A reflectance is a flat surface's at normal incidence, and the colour is that of its mirror reflection in daylight. They and ε are means over polarisations. The film is free-standing and has that mean ε, and the sunlight is AM1.5G. The sphere is far smaller than the wavelength, and a value for a range is a mean over photon energy. The dip is the lowest clear local minimum from 390 to 750 nm, and its place is only rough.", "The lowest plasmon is taken as the first energy at which ε₁ rises through zero with an ε₂ under 2, or under 5 if that zero is sharp. The strongest peak of energy loss can lie far higher. Over 8 eV ε₁ often grazes zero, so the plasmon can be many eV wide, and another zero could have counted. Its energy hasn't been tested against measurement."], "values": {"unscreened_plasma_energy_of_free_electrons_eV": 4.66, "least_unscreened_plasma_energy_over_polarisations_eV": 2.96, "polarisation_of_plasmon_and_onset": "across c", "lowest_plasmon_eV": 12.46, "interband_onset_eV": null, "reflectance_percent": {"450 nm": 56, "550 nm": 66, "633 nm": 64, "650 nm": 63}, "permittivity_at_633_nm": {"ε1": -9.6, "ε2": 18}, "dip_in_reflectance": {"wavelength_nm": 690, "reflectance_percent": 62}, "interband_ε2": {"0.5 eV": 87, "0.75 eV": 43, "1 eV": 32, "1.25 eV": 29, "1.5 eV": 18, "2 eV": 17, "3 eV": 6.0, "5 eV": 4.8}, "plasmonic_quality_−ε1/ε2_at_633_nm": 0.53, "colour_CIELAB": {"L*": 85, "a*": -4, "b*": 8, "C*": 9}, "sunlight_absorbed_by_an_opaque_piece_percent": 33, "daylight_through_a_10_nm_film_percent": 30, "width_of_hyperbolic_range_eV": 0.0, "absorption_of_a_small_sphere_in_water_um2_per_um3": {"400 to 700 nm": 28, "700 to 1350 nm": 5.0}, "mean_interband_ε2_from_800_to_2500_nm": 36}, "structure": {"cell": {"a": 4.445, "c": 9.957}, "sites": [["Sr", "2g", 0, 0.5, 0.2476], ["Pt", "1a", 0, 0, 0], ["Pt", "1b", 0.5, 0.5, 0], ["Pt", "2g", 0, 0.5, 0.6263], ["Al", "1c", 0.5, 0.5, 0.5], ["Al", "2g", 0, 0.5, 0.8791], ["Ge", "1d", 0, 0, 0.5]], "relaxed_in": "r²SCAN", "starting_structure": "a calculated one from the Alexandria database"}, "ground_state": {"method": "r²SCAN", "program": "dft", "energy_above_hull_meV_per_atom": 51, "magnetic_order": "none"}, "notes_on_the_results": {"notes": ["The free electrons' plasma energy is 4.66 eV (5.3 across c and 3.0 along c). The plasmon is given for light polarised across c, where the crystal conducts best. That polarisation's ε₁ first rises through zero at 4.68 eV, but with an ε₂ of 3.9 that is too damped to count as a plasmon. With such a loss a zero counts only if its width is under a fifth of its energy, and this one's width is 2.31 eV. The lowest zero that is sharp, or has little loss, is the plasmon at 12.46 eV.", "Up to 8 eV, the mean ε₂ of the transitions between bands has a local peak of 5.8 at 6.3 eV. For light polarised across c, the ε₂ of the transitions between bands is already over 1 at 0.3 eV, the lowest energy that is looked at, so no onset is given. A clear window, in which it stays under 1 just above the plasmon, is looked for only where the plasmon lies under 5 eV.", "At 633 nm, depending on the polarisation, it reflects 63% across c and 67% along c, a contrast of 5 points by the unrounded values.", "Between 0.5 and 5 eV, a small sphere of it in water absorbs with its most prominent peak at 4.24 eV, where its cross-section for each volume is 70 μm² per μm³ and ε is −1.2 + 4.5i for the polarisation that absorbs most. The sphere's plasmon needs ε₁ near −3.5 and a small ε₂.", "From 3.82 eV to 4.68 eV, ε₁ is negative for one polarisation and positive for another, and that is the widest of several such stretches. But to count as hyperbolic it has to be larger in size than ε₂ in both, and no such range is 0.05 eV wide. Within that stretch it comes nearest at 4.30 eV, where ε is −1.0 + 4.4i across c and 1.2 + 4.8i along c."]}, "run_times": {"this_property": ["r²SCAN single point with independent-particle optics (10 atoms, 294 k-points, 147-point k-mesh for the optics, 148 bands, k·p interpolation between the k-points): 1.8 min on 4 vCPUs (AMD EPYC)."]}}